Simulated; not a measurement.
{"formula": "AcCuGa6", "space_group": "P4/mmm", "property": "Bader charges", "method": {"name": "r²SCAN, with Bader's analysis of the density", "program": "our DFT code", "known_error": "In our tests on over 100 crystals, our DFT code's and VASP's mean charges of an element differed by 0.01 e in the median, and by about 0.3 e at most, in perchlorates, where our DFT code's match a calculation with all the electrons."}, "notes": ["Sites are numbered by element in the order of the structure's list, and are given only where an element's atoms differ by 0.05 e or more.", "A Bader charge is not an oxidation state: in a salt it's usually smaller, and in an alloy it also counts how the atoms share the space.", "Our own script averages the atoms' charges, and gives any maximum of the density on a bond between two like atoms of a non-metal or metalloid to those atoms.", "Electrons between the atoms, as in an electride, count as an atom's unless the density has a maximum there.", "The values leave out spin–orbit coupling."], "structure": {"cell": {"a": 4.465, "c": 7.71}, "sites": [["Ac", "1a", 0, 0, 0], ["Cu", "1b", 0, 0, 0.5], ["Ga", "2h", 0.5, 0.5, 0.1616], ["Ga", "4i", 0, 0.5, 0.335]], "relaxed_in": "r²SCAN", "starting_structure": "a calculated one from the Alexandria database"}, "values": {"mean_charges_e": {"Ac": 1.61, "Cu": -0.37, "Ga": -0.21}, "charges_of_unlike_sites_e": {"Ga1": -0.47, "Ga2": -0.08}, "mean_basin_volumes_Å3": {"Ac": 25.4, "Cu": 15.1, "Ga": 18.9}}, "ground_state": {"method": "r²SCAN", "program": "our DFT code", "energy_above_hull_meV_per_atom": 0, "magnetic_order": "none"}, "run_times": {"this_property": ["Our DFT code, r²SCAN single point with Bader charges (8 atoms, 576 k-points): 38 s on 4 vCPUs (Intel Xeon)."]}}